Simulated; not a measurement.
{"formula": "Zr4CoBi2", "space_group": "I4/mcm", "property": "Bader charges", "method": {"name": "r²SCAN, with Bader's analysis of the density", "program": "our DFT code", "known_error": "In our tests on over 100 crystals, our DFT code's and VASP's mean charges of an element differed by 0.01 e in the median, and by about 0.3 e at most, in perchlorates, where our DFT code's match a calculation with all the electrons."}, "notes": ["A Bader charge is not an oxidation state: in a salt it's usually smaller, and in an alloy it also counts how the atoms share the space.", "Our own script averages the atoms' charges, and gives any maximum of the density on a bond between two like atoms of a non-metal or metalloid to those atoms.", "Electrons between the atoms, as in an electride, count as an atom's unless the density has a maximum there.", "The values leave out spin–orbit coupling.", "The remaining notes are on the crystal's structure and ground state.", "r²SCAN puts the magnetic metals Cr, Fe and Co too low in energy beside many of their compounds, so one that has been made can seem unstable, most of all where that element is among its competing phases."], "structure": {"cell": {"a": 11.129, "c": 5.225}, "sites": [["Zr", "16k", 0.0815, 0.1966, 0], ["Co", "4a", 0, 0, 0.25], ["Bi", "8h", 0.1407, 0.6407, 0]], "relaxed_in": "r²SCAN", "starting_structure": "a calculated one, made by putting other elements into a structure from the Materials Project or the Crystallography Open Database and relaxing it with the learned potential PET-OMat"}, "values": {"mean_charges_e": {"Zr": 1.1, "Co": -1.8, "Bi": -1.3}, "mean_basin_volumes_Å3": {"Zr": 17.3, "Co": 18.6, "Bi": 37.0}}, "ground_state": {"method": "r²SCAN", "program": "our DFT code", "energy_above_hull_meV_per_atom": 11, "magnetic_order": "none"}, "run_times": {"this_property": ["Our DFT code, r²SCAN single point with Bader charges (14 atoms, 320 k-points): 88 s on 4 vCPUs (AMD EPYC)."]}}